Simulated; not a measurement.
{"material": "amorphous SiO₂/largely crystalline HfO₂ with an oxide layer of 50% Ra and 50% Yb", "family": "dipole layers between amorphous silica and largely crystalline hafnia", "design": {"dopant": "Yb", "codopant": "Ra", "share": 50}, "added_cations_1e14_per_cm2": {"Ra": 3.63, "Yb": 3.63}, "method": "Learned potentials made this structure. NEP89 quenched the two films, and PET-MAD relaxed them, and then, with every mass set to 25 u, melted the middle of the stack at 5000 K, held it at 3200 K for 4.5 ps, cooled it to 1400 K in 9 ps and then to 100 K, and relaxed it. r²SCAN in VASP at 420 eV (PAW, Γ point, dipole correction) then relaxed it for up to 12 steps, towards 0.12 eV/Å. Atoms tagged 0 stayed where the potentials put them, and those tagged 2 moved as one body. A threshold shift is the vacuum step of a blank, which is the same stack with a layer of HfO₂, less this stack's. The learned potential is poor for open 4f shells, so it melted Lu in place of Yb, and only the DFT relaxation tells the two apart. There Yb is trivalent, with its 4f electrons held in the core, so their levels are left out of the gap. Our DFT code has no PAW file of Eu, Gd or Yb with 4f in the core, so VASP calculated these cells. The undoped ones are our DFT code's.", "check_against_measurements": "This method missed its check: for six elements, differences between mean shifts were 0.32 V off, where 0.25 was allowed and predicting no change gives 0.44. That supports a large change's direction, and not its size. The other quantities are unchecked. No measured shift was compared for Ra. No measured shift was compared for Yb.", "limits": "There is no silicon channel, gate metal or fixed charge, and the layer was put at the interface by hand. The potentials have no explicit long-range electrostatics. PET-MAD's energies favour large dipoles more than r²SCAN's do, so it probably exaggerates differences between layers. The slab's free faces can set its gap. The melt's height is fixed by an assumed volume for each oxide, which the added thickness mostly repeats.", "note": "This is one small glass. Its step scatters from glass to glass by 0.6 to 1.2 V, depending on the layer, so only the mean of many is a prediction. A state's shares are of its weight inside VASP's PAW spheres, and another division would give other shares.", "zero_of_the_shifts": "The blank only adds HfO₂ to HfO₂, which should shift nothing, yet its vacuum step lies 0.26 ± 0.05 V from that of the stack with no layer, for an unknown cause. So the zero of these shifts is unsure by about that much, and those from the blank were mostly more negative than the measured ones.", "threshold_shift_of_all_cells_V": {"mean": -0.791, "standard_error": 0.085, "cells": 128, "mean_from_the_stack_with_no_layer": -0.526}, "r2SCAN": {"vacuum_step_hafnia_less_silica_eV": -0.693, "slab_gap_eV": 4.218, "highest_filled_state_shares": {"Si": 0.0, "O": 0.91, "Hf": 0.05, "Ra": 0.01, "Yb": 0.03}, "lowest_empty_state_shares": {"Si": 0.0, "O": 0.15, "Hf": 0.85, "Ra": 0.0, "Yb": 0.0}, "threshold_shift_V": -1.173, "largest_force_left_eV_per_angstrom": 0.387, "dopants": {"Ra": {"effective_coordination_number": 6.48, "oxygen_bond_angstrom": 2.816, "share_of_its_oxygens_on_Si": 0.48, "share_of_its_oxygens_on_Hf": 0.52}, "Yb": {"effective_coordination_number": 4.51, "oxygen_bond_angstrom": 2.165, "share_of_its_oxygens_on_Si": 0.5, "share_of_its_oxygens_on_Hf": 0.44}}, "Si_O_Si_bridges": 42, "oxygens_on_one_Si": 12, "O_O_bonds": 0}, "structure_from_the_learned_potentials": {"cell_angstrom": [10.5, 10.5, 30.0], "elements": "Si O O O O Si O Si O O O O O O O O Si O O O O Si Si O Si Si Si Si O O O O O O O O O Si O O O Si Si O O O Si O Si Si Si Si O O Si O O O O O O O Si Si O O Si Si O Si O O O O O O O Hf O O O O O O Hf Hf Hf Hf Hf Hf Hf O O Hf Hf Hf Hf Hf Hf Hf Hf Hf Hf O O O O O Hf O O O Hf O O Hf O O O O O O O O O O O O O Hf O O Hf O O O O O Hf O O O O O O Ra Yb Yb O O O O Yb Yb O O Ra Ra O Ra O O", "tags": "000001100110010111111111100010001000000110111110011101001001010011111110221112121112121112222121111112212212211121221112221222122211222211122112111111111111111111", "positions_angstrom": [[9.438, 1.567, 7.538], [3.667, 6.087, 7.698], [10.252, 8.343, 5.918], [7.912, 2.169, 7.691], [0.241, 3.894, 8.82], [9.147, 9.433, 11.883], [3.194, 2.873, 15.809], [0.986, 3.529, 7.446], [6.335, 0.138, 7.453], [5.182, 6.424, 14.495], [6.424, 4.713, 11.077], [3.45, 8.221, 9.221], [4.907, 9.695, 5.561], [0.946, 2.028, 11.269], [9.073, 8.654, 8.417], [10.38, 8.016, 16.073], [0.879, 8.527, 17.235], [5.33, 0.451, 11.979], [10.416, 5.024, 11.143], [4.305, 0.989, 14.442], [6.896, 0.68, 13.741], [4.889, 7.494, 13.349], [6.919, 0.86, 12.043], [6.049, 6.987, 12.221], [9.75, 4.753, 9.721], [6.342, 1.71, 7.808], [2.511, 9.424, 8.631], [1.383, 8.343, 6.121], [2.017, 1.63, 13.689], [2.467, 2.821, 7.569], [5.47, 8.047, 7.501], [5.261, 2.635, 6.992], [7.268, 2.381, 11.696], [9.355, 0.16, 6.758], [1.267, 4.969, 6.772], [10.402, 2.577, 6.682], [9.43, 6.233, 9.158], [3.481, 10.419, 5.973], [10.253, 1.352, 8.932], [1.851, 10.413, 9.726], [4.953, 6.321, 9.773], [2.72, 5.62, 6.451], [3.379, 2.37, 14.299], [8.399, 3.856, 9.767], [6.153, 2.349, 9.378], [3.397, 7.383, 12.809], [10.263, 5.065, 12.75], [7.583, 8.795, 6.173], [6.082, 9.27, 6.638], [7.023, 3.317, 10.377], [5.301, 0.118, 13.587], [8.774, 7.596, 9.597], [2.229, 6.995, 5.688], [10.374, 10.304, 11.285], [9.071, 9.065, 6.829], [2.196, 9.582, 5.403], [0.879, 3.865, 13.191], [1.453, 8.596, 7.727], [3.56, 4.339, 5.785], [7.229, 7.203, 9.876], [3.37, 10.364, 7.613], [9.31, 8.057, 11.037], [4.518, 7.212, 8.51], [3.714, 2.834, 6.472], [7.811, 10.239, 11.351], [9.546, 0.881, 16.624], [0.709, 2.245, 12.9], [6.209, 6.313, 10.738], [0.598, 6.283, 13.4], [0.586, 0.811, 10.24], [3.88, 3.592, 13.383], [3.457, 1.497, 5.542], [0.356, 9.784, 22.571], [3.86, 2.01, 22.779], [2.223, 0.376, 20.204], [10.192, 0.931, 19.466], [4.319, 0.418, 18.406], [7.359, 0.537, 24.16], [0.028, 8.782, 18.679], [7.355, 9.783, 22.573], [4.429, 3.318, 18.463], [5.652, 3.371, 20.899], [10.444, 3.428, 18.541], [5.607, 6.944, 24.591], [7.384, 4.283, 20.49], [3.858, 0.536, 24.158], [8.965, 1.995, 18.162], [7.219, 9.914, 20.487], [2.459, 6.946, 19.513], [2.107, 8.375, 23.055], [9.108, 3.128, 23.075], [9.106, 4.502, 24.544], [2.108, 1.687, 24.595], [9.09, 7.311, 19.393], [5.607, 8.374, 23.055], [0.475, 9.974, 20.426], [7.487, 4.923, 16.887], [5.805, 1.705, 18.579], [5.72, 7.214, 19.209], [3.807, 4.07, 20.259], [3.958, 9.93, 20.218], [7.356, 5.794, 24.17], [3.856, 5.794, 24.169], [5.653, 8.546, 20.91], [9.106, 6.943, 24.59], [5.606, 9.748, 24.522], [7.645, 1.045, 19.429], [2.105, 4.502, 24.544], [5.608, 3.126, 23.076], [3.977, 8.254, 18.947], [7.372, 3.578, 18.614], [6.925, 1.449, 16.96], [0.357, 5.793, 24.168], [8.778, 6.282, 17.773], [3.855, 4.534, 22.59], [0.358, 0.537, 24.158], [5.548, 0.605, 20.558], [8.827, 3.473, 16.379], [0.145, 6.223, 20.053], [0.356, 4.535, 22.589], [5.607, 4.502, 24.544], [7.358, 4.536, 22.589], [2.03, 8.373, 20.869], [0.357, 2.012, 22.78], [9.11, 9.747, 24.523], [2.106, 6.943, 24.588], [1.764, 9.702, 16.647], [3.857, 7.258, 22.773], [0.356, 7.257, 22.772], [9.107, 8.373, 23.055], [2.217, 4.94, 19.192], [9.132, 3.485, 20.931], [2.109, 3.126, 23.075], [9.108, 1.686, 24.597], [7.357, 7.257, 22.772], [7.359, 2.012, 22.781], [8.792, 4.688, 13.195], [7.865, 6.114, 15.311], [0.482, 4.227, 20.257], [5.61, 1.686, 24.598], [2.108, 9.749, 24.524], [4.31, 6.01, 20.135], [9.086, 8.83, 20.896], [3.852, 9.782, 22.57], [5.244, 9.031, 13.875], [7.913, 8.622, 15.831], [2.68, 5.425, 13.45], [4.32, 4.663, 16.429], [2.11, 3.193, 20.961], [2.751, 5.614, 15.439], [5.773, 5.982, 17.603], [7.407, 6.228, 20.124], [8.404, 1.825, 15.172], [6.81, 5.131, 13.825], [1.764, 7.226, 17.698], [7.302, 8.582, 18.863], [1.994, 1.495, 17.676], [1.319, 9.079, 13.999], [6.179, 4.037, 15.531], [0.353, 5.296, 16.258], [9.196, 9.189, 13.438], [9.864, 1.712, 13.558]]}, "structure_after_r2SCAN": {"cell_angstrom": [10.5, 10.5, 30.0], "elements": "Si O O O O Si O Si O O O O O O O O Si O O O O Si Si O Si Si Si Si O O O O O O O O O Si O O O Si Si O O O Si O Si Si Si Si O O Si O O O O O O O Si Si O O Si Si O Si O O O O O O O Hf O O O O O O Hf Hf Hf Hf Hf Hf Hf O O Hf Hf Hf Hf Hf Hf Hf Hf Hf Hf O O O O O Hf O O O Hf O O Hf O O O O O O O O O O O O O Hf O O Hf O O O O O Hf O O O O O O Ra Yb Yb O O O O Yb Yb O O Ra Ra O Ra O O", "tags": "000001100110010111111111100010001000000110111110011101001001010011111110221112121112121112222121111112212212211121221112221222122211222211122112111111111111111111", "positions_angstrom": [[9.438, 1.567, 7.538], [3.667, 6.087, 7.698], [10.252, 8.343, 5.918], [7.912, 2.169, 7.691], [0.241, 3.894, 8.82], [9.088, 9.43, 11.902], [3.104, 2.159, 15.746], [0.986, 3.529, 7.446], [6.335, 0.138, 7.453], [5.248, 5.806, 13.857], [6.416, 4.726, 11.028], [3.45, 8.221, 9.221], [4.907, 9.695, 5.561], [0.731, 1.932, 11.301], [9.073, 8.654, 8.417], [10.488, 7.259, 16.06], [0.99, 7.704, 17.228], [5.315, 0.107, 11.856], [10.676, 5.03, 11.091], [3.899, 0.336, 14.111], [6.643, 0.524, 13.736], [4.961, 7.226, 13.114], [6.788, 0.818, 12.071], [6.058, 7.226, 11.895], [9.81, 4.765, 9.775], [6.342, 1.71, 7.808], [2.511, 9.424, 8.631], [1.383, 8.343, 6.121], [1.595, 1.256, 13.735], [2.467, 2.821, 7.569], [5.47, 8.047, 7.501], [5.261, 2.635, 6.992], [6.983, 2.409, 11.817], [9.355, 0.16, 6.758], [1.267, 4.969, 6.772], [10.402, 2.577, 6.682], [9.43, 6.233, 9.158], [3.481, 10.419, 5.973], [10.253, 1.352, 8.932], [1.865, 10.448, 9.69], [4.896, 6.242, 9.722], [2.72, 5.62, 6.451], [3.097, 1.8, 14.181], [8.482, 3.806, 9.954], [6.198, 2.335, 9.386], [3.403, 7.18, 12.798], [10.428, 5.016, 12.701], [7.583, 8.795, 6.173], [6.082, 9.27, 6.638], [7.031, 3.305, 10.43], [5.188, -0.299, 13.462], [8.695, 7.574, 9.557], [2.229, 6.995, 5.688], [10.41, 10.07, 11.194], [9.071, 9.065, 6.829], [2.196, 9.582, 5.403], [0.743, 3.644, 13.26], [1.453, 8.596, 7.727], [3.56, 4.339, 5.785], [7.159, 7.092, 9.568], [3.37, 10.364, 7.613], [8.99, 8.032, 11.061], [4.518, 7.212, 8.51], [3.714, 2.834, 6.472], [7.898, 10.438, 11.356], [9.527, 0.114, 16.611], [0.414, 2.068, 12.921], [6.21, 6.304, 10.599], [0.912, 6.052, 13.441], [0.531, 0.724, 10.238], [3.646, 2.995, 13.272], [3.457, 1.497, 5.542], [0.512, 8.872, 22.529], [4.016, 1.098, 22.737], [2.375, -0.565, 20.23], [10.317, 0.077, 19.5], [4.486, -0.463, 18.44], [7.515, -0.374, 24.118], [0.134, 7.926, 18.685], [7.511, 8.872, 22.531], [4.516, 2.434, 18.481], [5.802, 2.495, 20.869], [10.622, 2.574, 18.537], [5.763, 6.032, 24.549], [7.536, 3.418, 20.466], [4.014, -0.376, 24.116], [9.123, 1.201, 18.189], [7.376, 9.022, 20.446], [2.663, 6.108, 19.455], [2.263, 7.463, 23.014], [9.264, 2.216, 23.033], [9.262, 3.59, 24.502], [2.264, 0.776, 24.553], [9.226, 6.44, 19.349], [5.763, 7.462, 23.013], [0.606, 9.097, 20.393], [7.585, 4.189, 16.852], [5.941, 0.85, 18.609], [5.881, 6.322, 19.203], [3.948, 3.23, 20.273], [4.128, 9.047, 20.184], [7.512, 4.882, 24.128], [4.012, 4.883, 24.127], [5.817, 7.657, 20.887], [9.262, 6.031, 24.548], [5.762, 8.837, 24.48], [7.777, 0.116, 19.322], [2.261, 3.59, 24.502], [5.764, 2.214, 23.034], [4.165, 7.379, 18.902], [7.486, 2.694, 18.618], [6.841, 0.654, 16.889], [0.513, 4.882, 24.126], [8.937, 5.409, 17.752], [4.011, 3.622, 22.548], [0.514, -0.374, 24.116], [5.721, -0.294, 20.579], [8.901, 2.72, 16.422], [0.141, 5.291, 20.092], [0.512, 3.624, 22.547], [5.763, 3.591, 24.502], [7.514, 3.624, 22.547], [2.18, 7.445, 20.847], [0.513, 1.101, 22.738], [9.266, 8.835, 24.481], [2.262, 6.032, 24.547], [1.891, 8.917, 16.761], [4.013, 6.346, 22.732], [0.512, 6.345, 22.73], [9.263, 7.461, 23.014], [2.351, 4.126, 19.275], [9.266, 2.573, 20.903], [2.265, 2.215, 23.033], [9.264, 0.774, 24.555], [7.513, 6.345, 22.73], [7.515, 1.1, 22.739], [8.859, 4.909, 12.917], [7.816, 5.445, 15.368], [0.62, 3.357, 20.259], [5.766, 0.775, 24.556], [2.264, 8.837, 24.482], [4.49, 5.143, 20.137], [9.222, 7.944, 20.881], [4.008, 8.871, 22.528], [5.36, 8.65, 13.889], [8.04, 8.049, 15.89], [2.962, 5.075, 13.534], [4.455, 3.682, 16.472], [2.265, 2.31, 20.94], [3.093, 4.909, 15.533], [5.86, 5.062, 17.647], [7.543, 5.346, 20.101], [8.282, 1.139, 15.243], [6.951, 4.517, 13.75], [1.847, 6.385, 17.713], [7.434, 7.691, 18.835], [2.159, 0.727, 17.787], [1.353, 8.731, 14.057], [6.3, 3.294, 15.415], [0.535, 4.497, 16.194], [9.134, 9.198, 13.466], [9.468, 1.666, 13.459]]}, "run_times": ["melt and quench of 2 cells with the learned potential PET-MAD, 64 runs (162 atoms): 2,057 to 6,083 s each on 4 vCPUs (AMD EPYC, Intel Xeon).", "r²SCAN relaxation in VASP, 128 runs (162 atoms): 1,213 to 7,098 s each on 16 vCPUs (AMD EPYC, Intel Xeon).", "HSE06 single point in VASP, 4 runs (162 atoms): 1,849 to 2,240 s each on 16 vCPUs (AMD EPYC, Intel Xeon)."]}